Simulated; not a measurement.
{"formula": "SrScAu", "space_group": "P4/nmm", "property": "Bader charges", "method": {"name": "r²SCAN, with Bader's analysis of the density", "program": "our DFT code", "known_error": "In our tests on over 100 crystals, our DFT code's and VASP's mean charges of an element differed by 0.01 e in the median, and by about 0.3 e at most, in perchlorates, where our DFT code's match a calculation with all the electrons."}, "notes": ["A Bader charge is not an oxidation state: in a salt it's usually smaller, and in an alloy it also counts how the atoms share the space.", "Our own script averages the atoms' charges, and gives any maximum of the density on a bond between two like atoms of a non-metal or metalloid to those atoms.", "Electrons between the atoms, as in an electride, count as an atom's unless the density has a maximum there.", "The values leave out spin–orbit coupling."], "caution": "The crystal's structure or ground state is in some doubt; see the notes after the results.", "structure": {"origin_choice": 2, "cell": {"a": 4.734, "c": 7.656}, "sites": [["Sr", "2c", 0.25, 0.25, 0.3637], ["Sc", "2a", 0.75, 0.25, 0], ["Au", "2c", 0.25, 0.25, 0.8053]], "relaxed_in": "r²SCAN", "starting_structure": "a calculated one from the Alexandria database"}, "values": {"mean_charges_e": {"Sr": 1.27, "Sc": 1.43, "Au": -2.71}, "mean_basin_volumes_Å3": {"Sr": 23.6, "Sc": 13.7, "Au": 48.5}}, "ground_state": {"method": "r²SCAN", "program": "our DFT code", "energy_above_hull_meV_per_atom": 67, "magnetic_order": "ferromagnetic", "kind_of_order_is_decided_in_this_method": false}, "notes_on_the_results": {"notes": ["The remaining notes are on the crystal's structure and ground state.", "The magnetic order is undecided, since the lowest states are too close to rank with confidence. DFT often gives a metal weak moments that the real one lacks, so this one's may not be real.", "Spin–orbit coupling takes the ground state's largest spin moment from 0.17 to 0.11 μB."]}, "run_times": {"this_property": ["Our DFT code, r²SCAN single point with Bader charges (6 atoms, 512 k-points, spin-polarised): 54 s on 4 vCPUs (AMD EPYC)."]}}